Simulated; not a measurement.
{"formula": "GeVTe3", "space_group": "R-3", "property": "band gap", "method": {"name": "HSE06, without phonons or spin–orbit coupling", "program": "dft", "known_error": "In our tests on 44 magnetic insulators of 3d metals, HSE06 missed the measured gap, mostly an edge of absorption, by 0.7 eV on average, and was usually too wide."}, "notes": ["Whether the gap is direct is judged in the zone of the magnetic cell, which is twice as large as the crystal's primitive cell and folds its bands.", "Spin–orbit coupling, which is left out, may narrow this gap.", "In our tests on 257 tellurides, it took 0.2 eV off the gap in the median, and up to 0.6.", "HSE06 can open a false gap in a magnetic chalcogenide, pnictide or intermetallic compound of V, Cr, Fe, Co or Ni that is really a metal, or make a real gap far too wide: in one of our tests three times the measured one.", "HSE06 with spin–orbit coupling isn't set up here for magnets.", "The remaining notes are on the crystal's structure and ground state.", "r²SCAN+rVV10 can give a metal moments that are too large, or that the real one lacks, and can choose the wrong order."], "caution": "The crystal's structure or ground state is in some doubt; see the notes after the results.", "values": {"band_gap_eV": 0.9, "gap_type": "direct", "least_direct_gap_eV": 0.9, "band_gap_with_spin_orbit_eV": null}, "structure": {"cell": {"a": 6.916, "c": 20.416}, "sites": [["Ge", "6c", 0, 0, 0.0585], ["V", "6c", 0, 0, 0.3344], ["Te", "18f", 0.0019, 0.3661, 0.915]], "relaxed_in": "r²SCAN+rVV10", "starting_structure": "a calculated one from the Open Quantum Materials Database"}, "ground_state": {"method": "r²SCAN+rVV10", "program": "dft", "energy_above_hull_meV_per_atom": 44, "band_gap_eV": 0.0, "band_gap_with_spin_orbit_eV": 0.0, "magnetic_order": "antiferromagnetic", "kind_of_order_is_decided_in_this_method": false}, "notes_on_the_results": {"notes": ["The structure was relaxed as a metal's, since r²SCAN+rVV10 leaves it no gap.", "The remaining notes are on the crystal's structure and ground state.", "The magnetic order is undecided, since the lowest states are too close to rank with confidence.", "In its magnetic order, a distortion strains the crystal by up to 0.9% and shifts atoms by up to 0.09 Å, which is averaged out in the structure that is given.", "The ground state's bands, in r²SCAN+rVV10, touch or overlap only slightly, and that functional can close a real gap.", "Spin–orbit coupling takes the ground state's density of states at the Fermi level from 0.09 to 0.23 per eV per atom."]}, "run_times": {"this_property": ["HSE06 single point with band energies, 3 runs (20 atoms, 24 k-points, spin-polarised): from 1.8 min to 3.9 min (both of those: bands at 8 k-points) on 32 vCPUs (AMD EPYC), summing to 7.6 min.", "PBEsol+U single point, 2 runs (20 atoms, 8 k-points, spin-polarised): 22 to 23 s each on 4 vCPUs (AMD EPYC).", "PBEsol+U search for the lowest filling of the orbitals (20 atoms, 8 k-points, spin-polarised, light settings): 7.8 min on 4 vCPUs (AMD EPYC).", "Together these used 4.6 vCPU-hours."]}}